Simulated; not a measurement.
{"formula": "ZrCd3", "space_group": "Pm-3m", "property": "optical response and colour of a metal", "method": {"name": "r²SCAN", "program": "dft", "known_error": "In our tests on 21 metals, its reflectance near 633 nm missed the measured one by 4 percentage points in the median, but by 19 to 28 in copper, TiN and AuAl₂, and in an earlier test by 38 in VN."}, "notes": ["The spectrum is that of independent particles, without local fields or spin–orbit coupling. The free electrons' damping isn't calculated, but taken as 0.1 eV. The transitions between bands are smeared by 0.1 eV, and their lifetimes, which would smooth peaks and dips, are left out.", "A reflectance is a flat surface's at normal incidence, and the colour is that of its mirror reflection in daylight. They and ε are means over polarisations. The film is free-standing and has that mean ε, and the sunlight is AM1.5G. The sphere is far smaller than the wavelength, and a value for a range is a mean over photon energy. The dip is the lowest clear local minimum from 390 to 750 nm, and its place is only rough.", "These are the figures of the magnetic order that is given, and can change much with that order. The plasma energy and colour can be far off if the moments are false.", "The lowest plasmon is taken as the first energy at which ε₁ rises through zero with an ε₂ under 2, or under 5 if that zero is sharp. The strongest peak of energy loss can lie far higher. Over 8 eV ε₁ often grazes zero, so the plasmon can be many eV wide, and another zero could have counted. Its energy hasn't been tested against measurement."], "caution": "The crystal's structure or ground state is in some doubt; see the notes after the results.", "structure": {"cell": {"a": 4.388}, "sites": [["Zr", "1a", 0, 0, 0], ["Cd", "3c", 0, 0.5, 0.5]], "relaxed_in": "r²SCAN", "starting_structure": "a measured one from the Crystallography Open Database"}, "values": {"unscreened_plasma_energy_of_free_electrons_eV": 3.59, "lowest_plasmon_eV": 10.34, "interband_onset_eV": null, "reflectance_percent": {"450 nm": 37, "550 nm": 41, "633 nm": 42, "650 nm": 42}, "permittivity_at_633_nm": {"ε1": 1.8, "ε2": 12}, "dip_in_reflectance": {"wavelength_nm": 450, "reflectance_percent": 37}, "interband_ε2": {"0.5 eV": 50, "0.75 eV": 30, "1 eV": 31, "1.25 eV": 20, "1.5 eV": 14, "2 eV": 11, "3 eV": 10, "5 eV": 12}, "colour_CIELAB": {"L*": 70, "a*": 0, "b*": 4, "C*": 4}, "sunlight_absorbed_by_an_opaque_piece_percent": 48, "daylight_through_a_10_nm_film_percent": 38, "absorption_of_a_small_sphere_in_water_um2_per_um3": {"400 to 700 nm": 17, "700 to 1350 nm": 8.5}, "mean_interband_ε2_from_800_to_2500_nm": 26}, "ground_state": {"method": "r²SCAN", "program": "dft", "energy_above_hull_meV_per_atom": 0, "magnetic_order": "antiferromagnetic", "kind_of_order_is_decided_in_this_method": false}, "notes_on_the_results": {"notes": ["The mean ε₁ first rises through zero at 1.79 eV, but with an ε₂ of 11 that is too damped to count as a plasmon. The lowest zero that is sharp, or has little loss, is the plasmon at 10.34 eV.", "Up to 8 eV, the mean ε₂ of the transitions between bands has a local peak of 17 at 4.2 eV. It is already over 1 at 0.3 eV, the lowest energy that is looked at, so no onset is given. A clear window, in which it stays under 1 just above the plasmon, is looked for only where the plasmon lies under 5 eV.", "The absorption of a small sphere of it in water has no strong, clear peak between 0.5 and 5 eV, but rises to 46 μm² per μm³ by 5 eV. The sphere's plasmon needs ε₁ near −3.5 and a small ε₂.", "The remaining notes are on the crystal's structure and ground state.", "The crystal's relaxation began in space group P4/mmm with 4 atoms in the primitive cell, and ended within 0.03 Å of the higher symmetry of space group Pm-3m.", "The magnetic order is undecided, since the lowest states are too close to rank with confidence. Only some starts reach its moments, and DFT often gives such a metal moments that the real one lacks, so this one's may not be real."]}, "run_times": {"this_property": ["r²SCAN single point with independent-particle optics (8 atoms, 11×11×11 k-mesh, 59 empty bands, spin-polarised): 25 min on 16 vCPUs (AMD EPYC)."]}}